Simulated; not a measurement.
{"formula": "Tl3AgMn2Cl8", "space_group": "P-3m1", "property": "refractive index and optical absorption", "method": {"name": "r²SCAN+U+rVV10 by independent particles, moved to HSE06's gap, without excitons, local fields, phonons or spin–orbit coupling", "program": "dft", "known_error": "We have no test on magnets, and in our tests on 54 other crystals with direct gaps over 1.2 eV, it missed the refractive index measured below the gap by 3% on average."}, "notes": ["In a magnet one shift for all transitions is crude, and those within an ion's own shell, which colour many such crystals, are missing. If p, d or f levels of Tl form a band edge, spin–orbit coupling mixes them, which can brighten a weak or forbidden transition, though not one that parity forbids, and can shrink the spread between polarisations.", "Spin–orbit coupling, which is left out, narrows the band gap by an estimated 0.44 eV, and may move the onsets by as much.", "The onsets share the error of HSE06's gap. In our tests on 44 magnetic insulators of 3d metals, HSE06 missed the measured gap, mostly an edge of absorption, by 0.7 eV on average, and was usually too wide.", "The remaining notes are on the crystal's structure and ground state.", "In our tests on five chlorides and bromides, the gap in r²SCAN with a U was up to 1.5 eV too narrow.", "With spin–orbit coupling a gap in r²SCAN+U+rVV10 is usually too narrow, so it needn't be nearer the real one than the gap without.", "r²SCAN+U+rVV10 can choose the wrong magnetic order, or give one to a crystal that really has none."], "caution": "Some of these results are doubtful; see the notes after them.", "structure": {"cell": {"a": 7.098, "c": 9.047}, "sites": [["Tl", "1a", 0, 0, 0], ["Tl", "2d", "1/3", "2/3", 0.396], ["Ag", "1b", 0, 0, 0.5], ["Mn", "2d", "1/3", "2/3", 0.8154], ["Cl", "2d", "1/3", "2/3", 0.0701], ["Cl", "6i", 0.1624, 0.8376, 0.6973]], "relaxed_in": "r²SCAN+U+rVV10 (U = 1.7 eV on Mn)", "starting_structure": "a calculated one from the Alexandria database"}, "values": {"refractive_index_at_long_wavelengths": 1.9, "electronic_permittivity": 3.6, "refractive_index_at_589_nm": 1.94, "refractive_index_at_589_nm_by_polarisation": {"across c": 1.9, "along c": 2.02}, "birefringence_at_long_wavelengths": 0.105, "birefringence_at_589_nm": 0.117, "abbe_number": 27, "onset_of_direct_absorption_at_1_per_μm_eV": 4.52, "onset_above_band_gap_eV": 0.32, "onset_of_direct_absorption_at_10_per_μm_eV": 5.1, "direct_absorption_at_589_nm_per_μm": 0, "efficiency_of_an_ideal_solar_cell_0.5_μm_thick_by_direct_absorption_percent": 0.0}, "ground_state": {"method": "r²SCAN+U+rVV10", "program": "dft", "energy_above_hull_meV_per_atom": 90, "magnetic_order": "antiferromagnetic"}, "notes_on_the_results": {"notes": ["Every transition is moved up by 0.85 eV, which makes the least direct gap 4.21 eV, as in HSE06. That is also its band gap.", "The transition across r²SCAN+U+rVV10's least direct gap is weak: its Kane energy 2|p|²/m is 0.08 eV, as a mean over polarisations (0.12 across c and 0.00 along c). The first transition at that point whose mean Kane energy is 1 eV or more lies 1.41 eV higher.", "Direct absorption that is under 1 per μm, but can still matter in a thick piece, begins at the least direct gap of 4.21 eV.", "Some polarisation reaches 1 per μm at 4.32 eV, and at 4.55 eV all of them do, a spread of 0.23 eV. By axis, it is first reached at 4.47 eV across c and 4.53 eV along c. In between, the strongest absorption falls back to 1.3 per μm, at 4.42 eV.", "Up to 11 eV, the mean ε₂, smoothed by 0.1 eV, has a peak of 6.0 at 6.9 eV.", "The order of its spins splits polarisations that the given structure makes alike, so the spread of the onsets is unsure, and the birefringence may owe something to that order.", "The remaining notes are on the crystal's structure and ground state.", "The ground state's band edges weren't searched for again with spin–orbit coupling, so its gap with that may be too wide."]}, "run_times": {"this_property": ["HSE06 single point with band energies (28 atoms, 8 k-points, bands at 8 k-points, spin-polarised): 2.7 min on 32 vCPUs (Intel Xeon).", "r²SCAN+U+rVV10 single point with independent-particle optics (28 atoms, 72 k-points, 304 bands, k·p interpolation between the k-points, spin-polarised): 3.3 min on 16 vCPUs (Intel Xeon).", "r²SCAN+U+rVV10 single point with independent-particle optics (28 atoms, 72 k-points, 1 k-point for the optics, 80 empty bands, spin-polarised): 64 s on 16 vCPUs (AMD EPYC).", "Together these used 2.6 vCPU-hours."]}}